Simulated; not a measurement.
{"material": "amorphous Ti₁₀Te₉₀ oxide", "nominal_atomic_percent": {"O": 66.67, "Te": 30.0, "Ti": 3.33}, "how_its_cells_were_made": "The learned potential PET-MAD-S 1.6 cooled 6 melts of about 100 atoms (starting temperature 2700 to 3000 K) at 60 to 65 K/ps, with its pressure corrected to DFT's, to 45% of their starting temperature, and then to 300 K in a few ps. VASP, in r²SCAN+rVV10 without spin, then relaxed each glass's atoms and volume at 0 K. Springs kept the hot anions from pairing. So fast a quench leaves more disorder than a real glass has, and the composition may really crystallise or unmix.", "cell": "Number 2 of 5. One cell's values scatter about the glass's.", "atoms_in_the_cell": {"O": 66, "Te": 30, "Ti": 3}, "structure": {"method": "A learned potential's quench, last relaxed in r²SCAN+rVV10 by our DFT code.", "cubic_cell_side_angstrom": 11.703, "positions_angstrom": {"O": [[4.81, 11.35, 4.27], [11.21, 4.47, 4.91], [3.29, 4.53, 7.08], [5.16, 3.3, 0.45], [11.53, 0.74, 10.38], [5.35, 7.29, 0.59], [2.85, 9.63, 0.23], [6.03, 2.96, 9.6], [3.07, 7.2, 10.56], [9.74, 1.48, 8.34], [4.54, 1.12, 10.74], [8.32, 4.1, 8.23], [3.01, 3.15, 1.76], [0.74, 6.12, 6.76], [4.58, 2.0, 5.84], [9.17, 5.56, 10.23], [1.77, 8.53, 6.64], [2.43, 4.5, 4.27], [3.34, 8.88, 4.15], [6.97, 1.28, 4.53], [9.94, 8.77, 7.24], [10.0, 8.08, 9.81], [4.21, 5.86, 2.98], [4.32, 9.41, 6.99], [9.41, 6.52, 5.75], [1.99, 0.81, 0.54], [2.48, 1.79, 3.97], [8.1, 3.3, 10.97], [8.45, 7.03, 3.1], [10.79, 11.34, 3.62], [10.93, 6.78, 3.43], [0.48, 1.1, 5.62], [10.03, 7.99, 0.83], [6.91, 9.81, 7.93], [7.1, 4.28, 5.52], [6.55, 11.01, 0.46], [9.08, 9.2, 4.75], [4.82, 1.1, 1.83], [2.98, 11.55, 6.28], [7.09, 1.81, 7.2], [1.52, 5.37, 2.06], [9.98, 4.47, 1.99], [1.44, 5.3, 9.4], [1.31, 10.32, 4.67], [7.32, 2.62, 2.07], [9.31, 11.6, 0.84], [11.61, 9.71, 10.89], [7.3, 0.45, 9.73], [9.41, 0.55, 5.61], [0.62, 9.1, 1.77], [5.68, 4.29, 7.62], [2.62, 3.14, 10.73], [0.94, 2.04, 8.26], [4.71, 9.82, 1.98], [4.19, 5.0, 9.7], [5.3, 6.62, 5.96], [6.51, 5.19, 2.03], [0.65, 7.86, 8.98], [11.38, 2.14, 1.11], [2.88, 7.75, 1.88], [9.41, 10.62, 9.46], [4.92, 9.18, 9.89], [10.81, 4.0, 7.68], [9.61, 2.11, 3.32], [8.03, 9.37, 2.02], [8.12, 6.93, 8.1]], "Te": [[0.11, 8.11, 0.25], [11.19, 2.43, 9.27], [6.36, 1.68, 11.02], [2.43, 1.58, 5.87], [9.62, 5.54, 3.97], [7.41, 4.61, 9.85], [8.24, 10.18, 0.27], [11.44, 11.08, 5.41], [0.1, 0.38, 0.5], [2.62, 5.19, 10.84], [9.41, 2.8, 1.48], [1.6, 3.36, 2.97], [9.7, 8.5, 2.9], [5.79, 11.32, 2.47], [1.96, 7.09, 7.91], [9.83, 6.48, 8.71], [5.53, 8.59, 8.15], [8.45, 8.1, 6.25], [2.67, 9.66, 2.23], [8.91, 0.39, 3.83], [8.23, 3.16, 6.54], [10.99, 9.52, 8.96], [5.63, 3.35, 2.29], [4.17, 3.49, 8.5], [5.75, 6.89, 2.38], [5.74, 0.52, 5.75], [8.39, 0.03, 8.26], [5.06, 4.83, 5.83], [2.36, 6.42, 3.36], [0.52, 4.22, 6.47]], "Ti": [[4.07, 8.43, 11.35], [2.86, 9.67, 5.68], [3.36, 1.98, 0.22]]}}, "density": {"method": "The volume that VASP's r²SCAN+rVV10 gave after the learned potential's quench.", "known_error": "It was 4% from the measured density (root mean square) in 45 oxide glasses and dense films.", "g_per_cm3": 5.21}, "thermal_conductivity": {"method": "Calculated by the harmonic theory of Allen and Feldman, in r²SCAN+rVV10 without spin, by our plane-wave PAW DFT code. That relaxed the cell's atoms again at its volume, to 0.003 eV/Å, and found its force constants by perturbation theory, at 500 eV and Γ. They were interpolated to 4×4×4 wavevectors, with the long-ranged forces of the Born charges. A mode's diffusivity sums its couplings to the others by the heat flux, and we gave that sum's delta function a Gaussian's standard deviation of 0.93 meV, which is four spacings of the lower half of the modes. The modes have Bose–Einstein statistics, and the structure is frozen at every temperature. Anharmonicity, the long free paths of sound waves, any electrons' heat and a film's interfaces are left out.", "known_error": "It usually reads low, and it failed its check on films. For about 55 bulk oxide glasses at room temperature, it gave a median 0.8 of the measured value, and 0.65 to 1.1 for eight in ten. About a quarter of those were measured as diffusivities, which we multiplied by our own heat capacities. For 19 oxide and nitride films the median was 0.8 too, but that range was 0.5 to 1.6, and it predicted the changes between one laboratory's films no better than assuming none. In–Zn and In–Ga–Zn oxides read 0.45 to 0.75, and no oxide of Hf or Zr could be checked. Other temperatures are nearly unchecked, and the cold values can be much lower still, as Si₃N₄'s was at 100 K.", "at_300_k_w_per_m_k": 0.49, "along_x_y_and_z_at_300_k_w_per_m_k": [0.481, 0.48, 0.509], "by_temperature_w_per_m_k": {"100 K": 0.285, "150 K": 0.365, "200 K": 0.421, "250 K": 0.461, "300 K": 0.49, "400 K": 0.528, "500 K": 0.549, "600 K": 0.562}}, "dielectric_response": {"method": "Perturbation theory in r²SCAN+rVV10 by our DFT code, on a shifted 2×2×2 mesh, with the ions' part from the harmonic modes at Γ. One soft mode can dominate that part in a cell.", "known_error": "These weren't themselves checked against measurements. In 356 oxide cells both constants were a median 2% above those of a method in VASP, whose static constant erred by about 25% against measured oxides. That one was 1.6 to 1.8 times too high for five of nine films with much La or Zr, and only 0.4 to 0.6 of the four highest measured constants, those of Nb₂O₅, SrTa₂O₆, LaLuO₃ and a bismuth borate.", "electronic_dielectric_constant": 4.47, "static_dielectric_constant": 21.0, "mean_born_charges_e": {"O": -2.22, "Te": 4.35, "Ti": 5.25}}, "notes_on_the_results": {"remarks": ["One melt gave no relaxation. The relaxation stalled."]}, "run_times": ["r²SCAN+rVV10 relaxation, perturbation theory with a field and Allen–Feldman sums in our DFT code (99 atoms): 762 s on 16 vCPUs (AMD EPYC)."]}